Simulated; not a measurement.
{"formula": "CaPd8", "space_group": "I4/mmm", "property": "Bader charges", "method": {"name": "r²SCAN, with Bader's analysis of the density", "program": "our DFT code", "known_error": "In our tests on over 100 crystals, our DFT code's and VASP's mean charges of an element differed by 0.01 e in the median, and by about 0.3 e at most, in perchlorates, where our DFT code's match a calculation with all the electrons."}, "notes": ["Sites are numbered by element in the order of the structure's list, and are given only where an element's atoms differ by 0.05 e or more.", "A Bader charge is not an oxidation state: in a salt it's usually smaller, and in an alloy it also counts how the atoms share the space.", "Our own script averages the atoms' charges, and gives any maximum of the density on a bond between two like atoms of a non-metal or metalloid to those atoms.", "Electrons between the atoms, as in an electride, count as an atom's unless the density has a maximum there."], "structure": {"cell": {"a": 8.467, "c": 3.969}, "sites": [["Ca", "2a", 0, 0, 0], ["Pd", "8h", 0.3286, 0.3286, 0], ["Pd", "8i", 0.3368, 0, 0]], "relaxed_in": "r²SCAN", "starting_structure": "a calculated one from the Alexandria database"}, "values": {"mean_charges_e": {"Ca": 1.31, "Pd": -0.16}, "charges_of_unlike_sites_e": {"Pd1": -0.21, "Pd2": -0.12}, "mean_basin_volumes_Å3": {"Ca": 10.9, "Pd": 16.4}}, "ground_state": {"method": "r²SCAN", "program": "our DFT code", "energy_above_hull_meV_per_atom": 36, "magnetic_order": "none"}, "run_times": {"this_property": ["Our DFT code, r²SCAN single point with Bader charges (9 atoms, 648 k-points): 25 s on 4 vCPUs (AMD EPYC)."]}}